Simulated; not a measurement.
{"formula": "InGa3As4", "space_group": "P-43m", "property": "lattice thermal conductivity", "of": {"temperature_K": 600}, "method": {"name": "the phonons' Boltzmann equation with three-phonon, four-phonon and isotope scattering, and wave-like tunnelling between branches, on forces from r²SCAN+rVV10", "program": "The DFT code, phono3py 4.13 and FourPhonon 1.3, with our own scripts for the force constants", "known_error": "In our test of r²SCAN near 300 K on 44 crystals that are bonded in three dimensions, it lay typically 13% above single crystals' measured values and 50% above polycrystals', and one in ten was off by a factor of 2."}, "notes": ["The conductivity is the ordered model's. Scattering by disorder is left out, so the disordered alloy's may be several times lower, above all where it mixes unlike masses.", "The conductivity is a mean over directions, for the perfect lattice as it is at 0 K, whether or not that survives to this temperature.", "The force constants were fitted to the forces in 78 randomly displaced supercells, with Born charges found by perturbation theory with r²SCAN.", "The strongest bonds set the cubic forces' share, which says little of a loosely held atom.", "The carriers' medians are weighted by the heat that each mode carries, and that of the free path needn't be the product of the other two. These medians follow whichever modes still carry the heat, so more scattering can raise them.", "Branches are counted from the lowest at each wavevector.", "The phonons' mesh has 1,331 wavevectors, and a listed mode's share of the heat is that of all its equivalent wavevectors together. The modes nearest Γ also stand for the longer waves that the mesh misses, so their shares, and those of the lowest frequencies, depend on the mesh. The four-phonon rates are sampled at random, so the lifetime and share of a mode that is scattered mostly that way can be far off.", "Tunnelling between branches is in the conductivity, and is left out of the shares of the heat and of the medians. Tunnelling isn't calculated again for any figure in grains, with one isotope or without four-phonon scattering.", "The grains' walls are taken to scatter every phonon.", "Wavevectors q are in the reciprocal axes of the conventional cell."], "caution": "The crystal's structure or ground state is in some doubt; see the notes after the results.", "values": {"conductivity_W_per_m_K": 11, "isotopically_pure_conductivity_W_per_m_K": 11, "conductivity_in_100_nm_grains_W_per_m_K": 5.6, "lattice_thermal_diffusivity_mm2_per_s": 6.3, "isochoric_heat_capacity_MJ_per_m3_K": 1.71, "heat_carriers": {"median_free_path_nm": 110, "median_speed_km_per_s": 2.5, "median_lifetime_ps": 38, "percent_of_heat_capacity_that_carries_half_the_heat": 1.3}, "frequency_below_which_heat_is_carried_cm-1": {"50%": 46, "90%": 119}, "percent_of_heat_by_frequency_cm-1": {"0 to 20": 7, "20 to 40": 30, "40 to 60": 28, "60 to 80": 11, "80 to 100": 8, "100 to 120": 6, "120 to 140": 4, "140 to 160": 2, "over 160": 5}, "percent_of_heat_by_branch": {"1": 26, "2": 21, "3": 23, "4": 2, "5": 2, "6": 3, "7 to 24": 23}, "modes_that_carry_the_most_heat": [{"branch": 3, "at": "q = (1/11, 0, 0)", "equivalent_wavevectors": 6, "frequency_cm-1": 23, "speed_km_per_s": 4.4, "lifetime_ps": 200, "percent_of_heat": 6.7}, {"branch": 3, "at": "q = (1/11, 1/11, 0)", "equivalent_wavevectors": 12, "frequency_cm-1": 36, "speed_km_per_s": 4.7, "lifetime_ps": 95, "percent_of_heat": 6.0}, {"branch": 1, "at": "q = (1/11, 1/11, 0)", "equivalent_wavevectors": 12, "frequency_cm-1": 16, "speed_km_per_s": 2.2, "lifetime_ps": 240, "percent_of_heat": 3.3}, {"branch": 1, "at": "q = (2/11, 1/11, 0)", "equivalent_wavevectors": 24, "frequency_cm-1": 28, "speed_km_per_s": 2.7, "lifetime_ps": 99, "percent_of_heat": 3.3}, {"branch": 3, "at": "q = (2/11, 1/11, 0)", "equivalent_wavevectors": 24, "frequency_cm-1": 54, "speed_km_per_s": 4.2, "lifetime_ps": 38, "percent_of_heat": 3.1}, {"branch": 3, "at": "q = (2/11, 0, 0)", "equivalent_wavevectors": 6, "frequency_cm-1": 47, "speed_km_per_s": 4.3, "lifetime_ps": 100, "percent_of_heat": 2.4}, {"branch": 1, "at": "q = (2/11, 1/11, 1/11)", "equivalent_wavevectors": 24, "frequency_cm-1": 31, "speed_km_per_s": 2.5, "lifetime_ps": 83, "percent_of_heat": 2.4}, {"branch": 2, "at": "q = (1/11, 0, 0)", "equivalent_wavevectors": 6, "frequency_cm-1": 16, "speed_km_per_s": 2.9, "lifetime_ps": 130, "percent_of_heat": 1.9}], "heat_capacity_weighted_anharmonic_linewidth_percent_of_frequency": 1.6, "cubic_forces_at_classical_thermal_displacements_percent_of_harmonic": 23, "four_phonon_percent_of_heat_carrying_phonons_scattering": 19, "tunnelling_percent_of_conductivity": 2}, "structure": {"cell": {"a": 5.757}, "sites": [["In", "1a", 0, 0, 0], ["Ga", "3c", 0, 0.5, 0.5], ["As", "4e", 0.2596, 0.2596, 0.2596]], "relaxed_in": "r²SCAN+rVV10", "starting_structure": "an ordered model of a disordered alloy, made by putting other elements into a structure from the Materials Project or the Crystallography Open Database and relaxing it with the learned potential PET-OMat"}, "ground_state": {"method": "r²SCAN+rVV10", "program": "dft", "energy_above_hull_meV_per_atom": 20, "magnetic_order": "none"}, "notes_on_the_results": {"notes": ["The conductivity would be 27% higher without four-phonon scattering, and 2% lower in the relaxation-time approximation.", "Our own correction for the longest sound waves, which phono3py's mesh samples poorly, gives 10% of the conductivity.", "A separate calculation of its harmonic spectrum, by frozen waves, found no imaginary mode at its own wavevectors.", "The remaining notes are on the crystal's structure and ground state.", "At its size, the gap in r²SCAN+rVV10 is typically 20 to 40% too narrow, by our tests, and can be under half the real one."]}, "run_times": {"this_property": ["Drawing of randomly displaced supercells: 1 s on 4 vCPUs (AMD EPYC).", "r²SCAN+rVV10 single point, 58 runs: from 7 s (32 atoms, 9 k-points) to 21 s (40 atoms, 16 k-points) on 16 vCPUs, summing to 12 min.", "r²SCAN+rVV10 single point, 24 runs: from 13 s (24 atoms, 2×2×2 k-mesh) to 28 s (24 atoms, 12 k-points) on 4 vCPUs (AMD EPYC), summing to 8.6 min.", "r²SCAN DFPT permittivity and Born charges with their ground state (8 atoms, 256 k-points, 256-point k-mesh for the density and further k-points of its own for the field's response): 20 s on 16 vCPUs (AMD EPYC).", "phono3py and FourPhonon, phonon Boltzmann transport with three-phonon scattering and randomly sampled four-phonon processes, after a fit of force constants to given forces (8 atoms, 1,331 three-phonon q-points): 56 s on 16 vCPUs (Intel Xeon).", "Together these used 4.2 vCPU-hours."]}}